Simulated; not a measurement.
{"formula": "RbBr", "space_group": "Fm-3m", "property": "the electronic permittivity and Born charges in a chosen functional, on the same structure", "method": {"name": "the electrons' response, starting from the crystal as relaxed in r²SCAN+rVV10", "program": "our DFT code", "settings": {"functional": "r2scan"}, "run_in": "r²SCAN", "as_run": ["Our DFT code calculated the response to a field by perturbation theory in r²SCAN, on the structure from r²SCAN+rVV10."], "by_quantity": ["birefringence: r²SCAN, on the structure from r²SCAN+rVV10, of the electrons alone, at long wavelengths; in size", "electronic permittivity: r²SCAN, on the structure from r²SCAN+rVV10", "refractive index: r²SCAN, on the structure from r²SCAN+rVV10, of the electrons alone, at long wavelengths"], "in_general": "Perturbation theory in the chosen functional, with no U, gives the electrons' response to a uniform field, with local fields and exchange and correlation. The structure and magnetic order stay the ground state's, so a difference between functionals is the electrons' alone. Against about 20 crystals' measurements, the mean permittivity in PBEsol was typically 10% high, in r²SCAN 4% high and in HSE06 2% off, more at narrow gaps. Our DFT code, or in a repeat VASP, gives the permittivity and the Born charges, and our own scripts impose the crystal's symmetry and the charges' sum rule, and take square roots for the indices."}, "notes": ["Our DFT code calculated the response to a field by perturbation theory in r²SCAN, on the structure from r²SCAN+rVV10."], "structure": {"cell": {"a": 6.847}, "sites": [["Rb", "4a", 0, 0, 0], ["Br", "4b", 0.5, 0.5, 0.5]], "relaxed_in": "r²SCAN+rVV10", "starting_structure": "a measured one from the Crystallography Open Database"}, "values": {"electronic_permittivity_in_r²SCAN": 2.45, "refractive_index_in_r²SCAN": 1.565, "birefringence_in_r²SCAN": 0}, "notes_on_the_results": {"notes": ["Electronic permittivity ε∞, with the ions held: 2.45. Well below the gap and above the vibrations, the mean gives a refractive index of 1.565.", "Born charges in e, as means over directions: Rb +1.13, Br −1.13."]}, "run_times": {"this_calculation": ["Our DFT code, r²SCAN single point (2 atoms, 5×5×5 k-mesh): 1 s on 4 vCPUs (Intel Xeon).", "Our DFT code, r²SCAN DFPT permittivity and Born charges with their ground state (2 atoms, 5×5×5 k-mesh, 6×6×6 k-mesh for the field's response in a reduced basis): 17 s on 4 vCPUs (Intel Xeon).", "Together these used 72 vCPU-seconds."]}}